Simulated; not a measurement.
{"material": "amorphous SnO₂ on monolayer MoS₂", "family": "amorphous insulators on monolayer channels", "design": {"channel": "MoS2", "host": "Sn", "guest": "Sn", "share": 0.3, "nitrogen": 0}, "what": "one periodic stack of amorphous SnO₂ and monolayer MoS₂, with two interfaces", "formula": "Mo12Sn40H8O84S24", "method": "A stack is periodic, with one perfect trigonal prismatic sheet of 12 formula units between the two faces of a film of the insulator. The film was melted and quenched alone by the learned potential PET-MAD, with every mass set to 25 u, and four hydrogens on each face, which extra anions balance (two H₂O in an oxide). Restraints kept it within 21 Å, the anions apart, and each hydrogen on an anion near its face. That potential, with D3's dispersion, laid the sheet on the film and set the stack's height. Then r²SCAN+rVV10 relaxed its atoms for up to about eight steps at Γ, and r²SCAN at one other k-point lined up the sheet and the film's middle by the potentials at their atoms. The insulator's edges are medians over 6 cells of the glass alone, which PET-MAD quenched and r²SCAN relaxed. They are from PBE0 with 1/ε∞ of exact exchange, in one snapshot of PET-MAD's zero-point and 300 K vibrations. The sheet is cut from the 2H crystal, as r²SCAN+rVV10 relaxes that. Its edges are the free sheet's in HSE06, each moved as spin–orbit coupling moves r²SCAN's. The code is our DFT code, but for the crystal, the spin–orbit shifts and the glass's ε∞, which are VASP's.", "check_against_measurements": {"summary": "This method failed its check, against 20 barriers for holes by photoemission on MoS₂ and WS₂ of one or more layers. A change of insulator was 1.31 eV off (root mean square), where 0.5 was allowed and predicting no change gives 1.28. The values were 1.0 eV off, and the worst, one each of TiO₂ and ZnO, 2.5 eV. Three changes of channel on silica were 0.95 eV off, against 0.57. Six conduction edges by internal photoemission were from 0.4 eV too low to 1.4 eV too high. These figures are from before hydrogen was tethered to the anions in the melt. The channel's gap, which the barrier for electrons subtracts, is unchecked, as are the density, the permittivity and the bonds.", "properties": {}}, "caveats": ["The barriers rest on the dipoles of the film's faces, which the potential and the assumed amount of hydrogen set, and the standard errors leave that out. The potential feels no long-range field, and nothing keeps a film unpolarised. So a stack's barriers are for the film's middle, between faces whose own can differ by 2 eV. An insulator that is grown on a sheet may meet it quite differently, and its screening of the sheet's gap isn't included.", "A stack has a gap if r²SCAN gives it over 0.3 eV at its one k-point. The others are averaged in, and the mean is unsound if they are the majority.", "By our own rule, a cell is partly crystallised if its cations' strongest Bragg peak is over half a perfect crystal's. Glassy ones have 0.15 to 0.4 of it, and some lie between.", "The hybrid's gaps of these glasses can miss those of real films by about 2 eV either way. Silica's is 9.9 eV against a measured 8.9 (Afanas'ev and Stesmans, 2000).", "The quick quench leaves defects in some films, such as molecules of water, or silicon with under four anions."], "this_stack": {"electron_barrier_ev": -1.74, "hole_barrier_ev": 2.54, "r2scan_gap_at_one_k_point_ev": 0.689}, "mean_of_all_stacks": {"electron_barrier_ev": -1.781, "hole_barrier_ev": 2.582, "percent_with_a_gap": 81.25}, "partly_crystallised": false, "strongest_bragg_peak_of_the_cations": 0.315, "closest_pair_across_without_hydrogen": {"atoms": "S–O", "angstrom": 2.91}, "hydrogens_on_no_anion": 0, "oxygens_with_two_or_more_hydrogens": 0, "quench_ps": 14.4, "structure_from_learned_potential": {"lattice_angstrom": [[11.0, 0.0, 0.0], [-5.5, 9.526, 0.0], [0.0, 0.0, 25.655]], "sites_fractional": [["Mo", 0.1479, 0.6315, 0.0517], ["S", 0.8163, 0.2978, 0.9916], ["S", 0.8151, 0.2992, 0.113], ["Mo", 0.3147, 0.9646, 0.0506], ["S", 0.9822, 0.6309, 0.9907], ["S", 0.9811, 0.6326, 0.1118], ["Mo", 0.1484, 0.1312, 0.0506], ["S", 0.8147, 0.7983, 0.9906], ["S", 0.8166, 0.7988, 0.1116], ["Mo", 0.315, 0.4654, 0.0517], ["S", 0.9813, 0.1328, 0.9908], ["S", 0.9835, 0.1311, 0.1123], ["Mo", 0.4824, 0.799, 0.0515], ["S", 0.1455, 0.4627, 0.9924], ["S", 0.1487, 0.4659, 0.1127], ["Mo", 0.4819, 0.3001, 0.0505], ["S", 0.1486, 0.9647, 0.9895], ["S", 0.1468, 0.9623, 0.11], ["Mo", 0.6486, 0.6323, 0.0514], ["S", 0.3152, 0.3002, 0.9901], ["S", 0.3151, 0.2982, 0.1115], ["Mo", 0.8159, 0.9652, 0.0514], ["S", 0.4824, 0.6325, 0.9912], ["S", 0.4818, 0.6324, 0.1122], ["Mo", 0.6501, 0.1324, 0.0518], ["S", 0.3152, 0.7979, 0.9907], ["S", 0.3151, 0.7994, 0.1119], ["Mo", 0.8145, 0.4648, 0.0515], ["S", 0.4837, 0.1327, 0.9905], ["S", 0.4815, 0.1334, 0.1111], ["Mo", 0.9811, 0.7974, 0.0502], ["S", 0.649, 0.4669, 0.9905], ["S", 0.6466, 0.4653, 0.1113], ["Mo", 0.981, 0.2974, 0.0526], ["S", 0.6489, 0.9657, 0.9909], ["S", 0.6494, 0.9656, 0.1123], ["O", 0.9383, 0.821, 0.4032], ["O", 0.5213, 0.4331, 0.6119], ["O", 0.9254, 0.3834, 0.5356], ["Sn", 0.8788, 0.1851, 0.5034], ["O", 0.8656, 0.2613, 0.6421], ["Sn", 0.5856, 0.0008, 0.7898], ["O", 0.221, 0.3566, 0.7346], ["O", 0.8212, 0.7292, 0.5112], ["O", 0.7127, 0.2438, 0.249], ["Sn", 0.0104, 0.7511, 0.8099], ["O", 0.9141, 0.175, 0.358], ["O", 0.6561, 0.1839, 0.826], ["O", 0.8228, 0.6164, 0.3138], ["O", 0.2317, 0.0319, 0.7564], ["O", 0.9837, 0.0504, 0.691], ["O", 0.296, 0.2166, 0.6588], ["Sn", 0.4761, 0.4882, 0.4174], ["O", 0.9453, 0.142, 0.2378], ["Sn", 0.1135, 0.2632, 0.3949], ["Sn", 0.1834, 0.7581, 0.6151], ["Sn", 0.2162, 0.9439, 0.2518], ["Sn", 0.3045, 0.1301, 0.4755], ["Sn", 0.1755, 0.7965, 0.4914], ["O", 0.5014, 0.2829, 0.295], ["Sn", 0.5166, 0.9935, 0.5509], ["O", 0.8623, 0.5427, 0.7917], ["O", 0.3154, 0.9772, 0.3212], ["Sn", 0.2868, 0.9067, 0.7216], ["O", 0.3614, 0.241, 0.5432], ["O", 0.5182, 0.8603, 0.8525], ["Sn", 0.8679, 0.2254, 0.2843], ["Sn", 0.6372, 0.4858, 0.2879], ["O", 0.3288, 0.7528, 0.4771], ["O", 0.9757, 0.8732, 0.8553], ["O", 0.0657, 0.1519, 0.7932], ["Sn", 0.1333, 0.1756, 0.2545], ["O", 0.7832, 0.4037, 0.3876], ["O", 0.4998, 0.1298, 0.4974], ["O", 0.9865, 0.1325, 0.5564], ["O", 0.0864, 0.7187, 0.3575], ["O", 0.2683, 0.5562, 0.7919], ["Sn", 0.8886, 0.9626, 0.8108], ["O", 0.457, 0.2949, 0.4307], ["O", 0.1253, 0.7108, 0.8595], ["Sn", 0.0925, 0.3503, 0.7924], ["O", 0.9121, 0.8322, 0.7578], ["O", 0.9977, 0.4286, 0.2911], ["O", 0.7568, 0.4676, 0.5909], ["O", 0.69, 0.5906, 0.4155], ["O", 0.8596, 0.6347, 0.6802], ["O", 0.206, 0.083, 0.2073], ["Sn", 0.0402, 0.4276, 0.5997], ["O", 0.0001, 0.357, 0.8569], ["Sn", 0.5289, 0.1193, 0.3002], ["O", 0.5286, 0.6428, 0.4733], ["O", 0.9888, 0.631, 0.4607], ["O", 0.683, 0.403, 0.4949], ["O", 0.3092, 0.4473, 0.5422], ["Sn", 0.6327, 0.2673, 0.4338], ["O", 0.7652, 0.0139, 0.7716], ["O", 0.5286, 0.4774, 0.735], ["O", 0.3069, 0.641, 0.2988], ["O", 0.3056, 0.6073, 0.9002], ["O", 0.4978, 0.511, 0.3383], ["O", 0.5254, 0.0634, 0.7226], ["O", 0.1206, 0.742, 0.2379], ["Sn", 0.3124, 0.3654, 0.6102], ["O", 0.73, 0.4718, 0.2205], ["Sn", 0.1384, 0.9381, 0.3718], ["O", 0.7388, 0.1586, 0.4483], ["O", 0.1878, 0.2947, 0.3214], ["O", 0.5056, 0.8017, 0.5747], ["Sn", 0.7085, 0.0429, 0.3831], ["O", 0.0913, 0.9929, 0.301], ["Sn", 0.6665, 0.1771, 0.6688], ["Sn", 0.8997, 0.0983, 0.6288], ["O", 0.7188, 0.372, 0.6955], ["Sn", 0.3756, 0.64, 0.5232], ["O", 0.3672, 0.8843, 0.7899], ["Sn", 0.8636, 0.5598, 0.5258], ["Sn", 0.8805, 0.6133, 0.3876], ["O", 0.1062, 0.7177, 0.7473], ["O", 0.127, 0.8739, 0.6616], ["Sn", 0.5385, 0.7848, 0.6548], ["Sn", 0.1229, 0.6277, 0.2967], ["O", 0.0397, 0.719, 0.5578], ["Sn", 0.1805, 0.1584, 0.7221], ["O", 0.3524, 0.8295, 0.6626], ["Sn", 0.5655, 0.3163, 0.5613], ["O", 0.1118, 0.3105, 0.6294], ["O", 0.8457, 0.973, 0.4779], ["O", 0.7901, 0.4387, 0.8955], ["O", 0.1329, 0.968, 0.5111], ["O", 0.1722, 0.119, 0.4126], ["O", 0.2612, 0.9458, 0.4337], ["Sn", 0.933, 0.5241, 0.7185], ["Sn", 0.3427, 0.4857, 0.289], ["O", 0.5032, 0.762, 0.7327], ["O", 0.3868, 0.5644, 0.6543], ["Sn", 0.8284, 0.3629, 0.8317], ["O", 0.6749, 0.0496, 0.3056], ["Sn", 0.949, 0.9324, 0.5341], ["Sn", 0.6501, 0.5164, 0.6727], ["O", 0.8933, 0.9072, 0.6083], ["O", 0.5616, 0.113, 0.3789], ["O", 0.0564, 0.5628, 0.6553], ["O", 0.6893, 0.9967, 0.6551], ["O", 0.2608, 0.3686, 0.2261], ["O", 0.2067, 0.6101, 0.5736], ["O", 0.5344, 0.5685, 0.2444], ["Sn", 0.9173, 0.8373, 0.6788], ["Sn", 0.3987, 0.5522, 0.7337], ["O", 0.6892, 0.7239, 0.6651], ["Sn", 0.3036, 0.7203, 0.8403], ["O", 0.2837, 0.4482, 0.4108], ["O", 0.4272, 0.0095, 0.2318], ["O", 0.7207, 0.0757, 0.5528], ["O", 0.0467, 0.281, 0.4619], ["O", 0.5473, 0.1513, 0.6052], ["O", 0.9365, 0.3628, 0.7555], ["O", 0.3081, 0.9005, 0.5576], ["O", 0.7681, 0.9246, 0.8756], ["Sn", 0.7429, 0.7808, 0.4446], ["O", 0.6592, 0.85, 0.3919], ["H", 0.4659, 0.0638, 0.2002], ["H", 0.7316, 0.338, 0.2349], ["H", 0.513, 0.5323, 0.2093], ["H", 0.8247, 0.5503, 0.2213], ["H", 0.2105, 0.5293, 0.9023], ["H", 0.8762, 0.5215, 0.9057], ["H", 0.804, 0.8806, 0.8987], ["H", 0.5989, 0.8588, 0.8698]]}, "structure_after_r2scan": {"lattice_angstrom": [[11.0, 0.0, 0.0], [-5.5, 9.526, 0.0], [0.0, 0.0, 25.655]], "sites_fractional": [["Mo", 0.135, 0.5875, 0.0531], ["S", 0.8017, 0.2533, 0.992], ["S", 0.8013, 0.2539, 0.114], ["Mo", 0.3008, 0.9201, 0.053], ["S", 0.9684, 0.5875, 0.9924], ["S", 0.9669, 0.5864, 0.1138], ["Mo", 0.1353, 0.0873, 0.0527], ["S", 0.8014, 0.7541, 0.9921], ["S", 0.8015, 0.7536, 0.1139], ["Mo", 0.3011, 0.4208, 0.0525], ["S", 0.9681, 0.0872, 0.9921], ["S", 0.9693, 0.0873, 0.1138], ["Mo", 0.4681, 0.7543, 0.0533], ["S", 0.1334, 0.4203, 0.9923], ["S", 0.1348, 0.4206, 0.1139], ["Mo", 0.4674, 0.2547, 0.0516], ["S", 0.1347, 0.9201, 0.9918], ["S", 0.1344, 0.92, 0.1134], ["Mo", 0.6349, 0.587, 0.053], ["S", 0.3003, 0.2543, 0.991], ["S", 0.3019, 0.2551, 0.1126], ["Mo", 0.8016, 0.9207, 0.0532], ["S", 0.4691, 0.5883, 0.9924], ["S", 0.4676, 0.5863, 0.1138], ["Mo", 0.6357, 0.0874, 0.0528], ["S", 0.3018, 0.755, 0.9926], ["S", 0.3012, 0.754, 0.1143], ["Mo", 0.8004, 0.4196, 0.0526], ["S", 0.468, 0.0863, 0.9917], ["S", 0.4687, 0.0893, 0.1126], ["Mo", 0.968, 0.7539, 0.0529], ["S", 0.6349, 0.4214, 0.9914], ["S", 0.6324, 0.4183, 0.1127], ["Mo", 0.9677, 0.2536, 0.0532], ["S", 0.6346, 0.9201, 0.9922], ["S", 0.6353, 0.9212, 0.1141], ["O", 0.9347, 0.8371, 0.4047], ["O", 0.5233, 0.4492, 0.6084], ["O", 0.9258, 0.3977, 0.5348], ["Sn", 0.8683, 0.1943, 0.5043], ["O", 0.8733, 0.2735, 0.6355], ["Sn", 0.6023, 0.9861, 0.7815], ["O", 0.249, 0.3644, 0.7353], ["O", 0.8151, 0.7412, 0.5126], ["O", 0.7042, 0.2591, 0.2489], ["Sn", 0.0177, 0.745, 0.8099], ["O", 0.9075, 0.1901, 0.3575], ["O", 0.6739, 0.1732, 0.8158], ["O", 0.8178, 0.6332, 0.316], ["O", 0.2609, 0.0461, 0.7571], ["O", 0.0019, 0.0642, 0.6946], ["O", 0.3036, 0.2207, 0.6559], ["Sn", 0.4716, 0.5035, 0.4165], ["O", 0.9404, 0.1586, 0.2378], ["Sn", 0.1068, 0.2781, 0.3952], ["Sn", 0.1806, 0.7715, 0.6163], ["Sn", 0.2068, 0.9567, 0.2526], ["Sn", 0.3008, 0.1502, 0.4738], ["Sn", 0.1754, 0.8203, 0.497], ["O", 0.5005, 0.3041, 0.2978], ["Sn", 0.4988, 0.9913, 0.5431], ["O", 0.8749, 0.5387, 0.7892], ["O", 0.3092, 0.9954, 0.3223], ["Sn", 0.3003, 0.9098, 0.7225], ["O", 0.3615, 0.276, 0.5388], ["O", 0.5395, 0.8437, 0.8442], ["Sn", 0.8591, 0.2392, 0.2834], ["Sn", 0.6338, 0.5068, 0.2875], ["O", 0.3684, 0.8166, 0.4873], ["O", 0.981, 0.8653, 0.8559], ["O", 0.0885, 0.161, 0.7943], ["Sn", 0.1266, 0.1892, 0.2553], ["O", 0.7896, 0.4244, 0.3911], ["O", 0.4909, 0.1481, 0.4965], ["O", 0.9761, 0.1444, 0.5577], ["O", 0.0823, 0.733, 0.3587], ["O", 0.2865, 0.5667, 0.7889], ["Sn", 0.9127, 0.9726, 0.812], ["O", 0.4566, 0.3134, 0.4293], ["O", 0.1402, 0.7125, 0.858], ["Sn", 0.1133, 0.3593, 0.7898], ["O", 0.9332, 0.841, 0.7583], ["O", 0.9835, 0.4432, 0.29], ["O", 0.7549, 0.481, 0.5924], ["O", 0.6855, 0.6067, 0.4163], ["O", 0.8756, 0.6456, 0.6804], ["O", 0.1928, 0.0918, 0.208], ["Sn", 0.0659, 0.4409, 0.5916], ["O", 0.016, 0.3629, 0.8527], ["Sn", 0.522, 0.1365, 0.2999], ["O", 0.5195, 0.6506, 0.4756], ["O", 0.9964, 0.6531, 0.464], ["O", 0.6855, 0.4186, 0.4961], ["O", 0.2657, 0.4613, 0.5522], ["Sn", 0.6314, 0.2854, 0.4337], ["O", 0.7855, 0.0042, 0.7665], ["O", 0.5524, 0.4952, 0.7298], ["O", 0.297, 0.6507, 0.3016], ["O", 0.3177, 0.6045, 0.8982], ["O", 0.4918, 0.5296, 0.3384], ["O", 0.5381, 0.0605, 0.7173], ["O", 0.115, 0.7555, 0.2393], ["Sn", 0.3166, 0.3748, 0.612], ["O", 0.7264, 0.4929, 0.221], ["Sn", 0.1348, 0.9526, 0.3726], ["O", 0.7359, 0.1762, 0.447], ["O", 0.1807, 0.314, 0.3219], ["O", 0.5027, 0.8074, 0.5762], ["Sn", 0.7024, 0.0584, 0.3824], ["O", 0.0829, 0.0068, 0.3028], ["Sn", 0.6743, 0.1847, 0.6632], ["Sn", 0.9216, 0.1187, 0.6342], ["O", 0.7298, 0.3783, 0.6924], ["Sn", 0.375, 0.6557, 0.5244], ["O", 0.3844, 0.887, 0.7893], ["Sn", 0.8667, 0.5755, 0.5282], ["Sn", 0.8785, 0.6312, 0.3892], ["O", 0.1186, 0.7196, 0.7461], ["O", 0.1358, 0.8875, 0.6653], ["Sn", 0.5528, 0.7975, 0.6525], ["Sn", 0.1148, 0.6397, 0.2975], ["O", 0.0305, 0.745, 0.5622], ["Sn", 0.2017, 0.1648, 0.7228], ["O", 0.3524, 0.8289, 0.6614], ["Sn", 0.5617, 0.3239, 0.5599], ["O", 0.1191, 0.3198, 0.6335], ["O", 0.8452, 0.9862, 0.4785], ["O", 0.7902, 0.419, 0.8914], ["O", 0.1301, 0.9906, 0.5106], ["O", 0.171, 0.1366, 0.4114], ["O", 0.2564, 0.9592, 0.4352], ["Sn", 0.9461, 0.5264, 0.715], ["Sn", 0.3387, 0.5013, 0.2875], ["O", 0.5233, 0.7787, 0.7305], ["O", 0.3945, 0.5773, 0.6545], ["Sn", 0.8382, 0.3544, 0.8274], ["O", 0.6665, 0.0629, 0.3054], ["Sn", 0.9445, 0.9445, 0.5357], ["Sn", 0.6693, 0.5277, 0.666], ["O", 0.9198, 0.9314, 0.6112], ["O", 0.5581, 0.1332, 0.3783], ["O", 0.0663, 0.568, 0.6493], ["O", 0.7068, 0.0086, 0.6525], ["O", 0.2593, 0.3797, 0.2263], ["O", 0.1949, 0.6425, 0.5598], ["O", 0.5314, 0.5903, 0.2449], ["Sn", 0.9289, 0.8479, 0.6804], ["Sn", 0.4201, 0.5654, 0.7328], ["O", 0.7037, 0.7351, 0.6604], ["Sn", 0.3195, 0.7236, 0.8403], ["O", 0.2775, 0.4599, 0.4159], ["O", 0.4182, 0.0244, 0.2334], ["O", 0.6997, 0.073, 0.5461], ["O", 0.0385, 0.2864, 0.4631], ["O", 0.5485, 0.1622, 0.6021], ["O", 0.9586, 0.367, 0.7496], ["O", 0.3001, 0.9289, 0.5627], ["O", 0.8055, 0.9697, 0.8761], ["Sn", 0.7401, 0.7962, 0.4457], ["O", 0.6519, 0.8662, 0.3952], ["H", 0.4566, 0.0661, 0.1995], ["H", 0.7238, 0.3535, 0.2346], ["H", 0.5174, 0.5657, 0.2082], ["H", 0.8224, 0.5699, 0.2216], ["H", 0.2195, 0.5365, 0.9045], ["H", 0.8764, 0.4917, 0.9069], ["H", 0.8443, 0.9405, 0.904], ["H", 0.6159, 0.8624, 0.8686]]}, "definitions": "The barrier for holes is the channel's valence edge less the insulator's, and that for electrons is the insulator's conduction edge less the channel's. By our own rule, the glass's valence edge passes over one filled level for every 20 anions, which in oxides usually puts it 0.2 to 0.7 eV under the highest, and with nitrogen can put it further. Its conduction edge passes over up to as many empty levels that are spread over fewer than ten atoms.", "run_times": ["r²SCAN and HSE06 on the channel in our DFT code, 2 runs (3 to 12 atoms): 8 to 30 s each on 16 vCPUs (AMD EPYC, Intel Xeon).", "melt, quench and vibrations of the glass with PET-MAD, 6 runs (111 atoms): 838 to 2,584 s each on 4 vCPUs (AMD EPYC, Intel Xeon).", "r²SCAN relaxation of the glass in our DFT code, 6 runs (111 atoms): 96 to 337 s each on 16 vCPUs (AMD EPYC).", "levels of the glass in our DFT code, once with HSE06 and twice with dielectric-dependent PBE0, 6 runs (111 atoms): 281 to 1,157 s each on 16 vCPUs (AMD EPYC, Intel Xeon).", "melt and quench of the film with PET-MAD, 16 runs (132 atoms): 1,699 to 2,839 s each on 4 vCPUs (AMD EPYC).", "relaxation of the sheet on the film with PET-MAD and D3, 16 runs (168 atoms): 515 to 699 s each on 4 vCPUs (AMD EPYC).", "r²SCAN+rVV10 relaxation of the stack in our DFT code, 16 runs (168 atoms): 71 to 121 s each on 16 vCPUs (AMD EPYC, Intel Xeon)."]}